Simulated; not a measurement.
{"formula": "La4PdCu", "space_group": "P4/mcc", "property": "orbital make-up of the electronic states", "method": {"name": "r²SCAN, with Löwdin's projections of the states", "program": "our DFT code", "known_error": "In our tests on 61 crystals, our DFT code and VASP agreed within 0.05 eV on a centre and 1 point on a share nine times in ten, but another choice of orbitals often changes a share by 10 to 60% of itself, and typically moves a centre by 0.1 eV, or by 0.3 for an early metal's d and 0.7 for a metal's p."}, "notes": ["Our DFT code projects the states on free atoms' orbitals, made orthogonal by Löwdin's method, and our own script averages over energy, so counts and shares are approximate.", "A shell's centre is the mean energy of the middle 80% of its filled states, over all its element's atoms, and its marks are the means around their 10% and 90% points. Its count includes its share of the bonds, so a formally empty shell has one too.", "Energies are from the Fermi level, and states are counted down to −12 eV, or −17 for La 5d. A shell may have gaps between its marks, so its centre is a mean and needn't be a level. Weight in a distant band can pull a mark far out, and the centre too.", "Densities of states are of both spins, and are converged to about 5%, except beside narrow peaks and in dips. Those at the Fermi level are averaged over about 0.1 eV, so beside a steep edge they take in its tail.", "The rest of the states lies in shells that aren't named, such as most elements' outer s, or in no orbital, as between the atoms. Most metals' empty p shells aren't projected on, so their neighbours' counts and shares take in part of that weight.", "The d shell of La is wide enough to take in part of the neighbours' states, so its weight in the filled states and at the Fermi level can be too high.", "The f shell of La is empty in the free atom, so its count is mixed in from other states, and its weight in the filled states and at the Fermi level depends much on the projection."], "caution": "The crystal's structure or ground state is in some doubt; see the notes after the results.", "structure": {"cell": {"a": 7.321, "c": 6.52}, "sites": [["La", "8m", 0.177, 0.3232, 0], ["Pd", "2a", 0, 0, 0.25], ["Cu", "2c", 0.5, 0.5, 0.25]], "relaxed_in": "r²SCAN", "starting_structure": "a calculated one from the Alexandria database"}, "values": {"filled_shells": {"La 5d": {"electrons_per_atom": 2.3, "centre_eV": -1.27, "lower_mark_eV": -3.5, "upper_mark_eV": -0.2}, "La 4f": {"electrons_per_atom": 0.1, "centre_eV": -1.25, "lower_mark_eV": -3.4, "upper_mark_eV": -0.1}, "Pd 4d": {"electrons_per_atom": 9.2, "centre_eV": -3.31, "lower_mark_eV": -3.7, "upper_mark_eV": -2.6}, "Cu 3d": {"electrons_per_atom": 9.7, "centre_eV": -3.13, "lower_mark_eV": -3.4, "upper_mark_eV": -2.8}}, "states_at_the_fermi_level_per_eV_per_atom": 0.88, "mean_states_per_eV_per_atom_in_ranges_from_the_fermi_level": {"−1.5 to 0 eV": 0.94, "−0.3 to 0 eV": 1.14, "0 to 0.3 eV": 0.74, "0 to 1.5 eV": 1.39}, "shares_at_the_fermi_level_percent": {"La 5d": 74, "La 4f": 7, "Pd 4d": 2, "Cu 3d": 1, "the rest": 15}, "states_at_the_fermi_level_per_eV_per_atom_of_its_element": {"La 5d": 0.97, "La 4f": 0.096, "Pd 4d": 0.12, "Cu 3d": 0.064}}, "ground_state": {"method": "r²SCAN", "program": "our DFT code", "energy_above_hull_meV_per_atom": 59, "magnetic_order": "antiferromagnetic"}, "notes_on_the_results": {"notes": ["Within 1.5 eV of the Fermi level the density of states, per eV and atom and averaged over about 0.1 eV, is highest (1.96) at +1.10 eV. Within 1.5 eV of the Fermi level it is lowest (0.40) at −1.20 eV.", "The remaining notes are on the crystal's structure and ground state.", "DFT often gives a metal weak moments that the real one lacks, so this one's may not be real."]}, "run_times": {"this_property": ["Our DFT code, r²SCAN single point with density of states, 4 runs (12 atoms, 810-point k-mesh for the density of states, spin-polarised): from 2.9 min (150 k-points) to 5.6 min (8×8×8 k-mesh) on 16 vCPUs (Intel Xeon), summing to 17 min."]}}